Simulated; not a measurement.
{"formula": "Ba7SnBi2O2", "space_group": "I4/mmm", "property": "spin–orbit splittings at the band edges", "method": {"name": "r²SCAN with spin–orbit coupling", "program": "dft", "known_error": "In our tests on 11 semiconductors with no atom heavier than tellurium, r²SCAN's split-off energies were typically 5% under the measured ones (in Carrier and Wei, arXiv:cond-mat/0403409), while its gaps are usually too narrow, and its spin splittings have had only one test against measurement (Sakano et al., arXiv:1205.3005)."}, "notes": ["The bands, and so the gap, were made self-consistent with spin–orbit coupling, with no atom moved.", "The remaining notes are on the crystal's structure and ground state.", "Without spin–orbit coupling, the gap in r²SCAN+rVV10 of a compound of Pb, Bi or Po can be far wider than the real one, as it is in PbTe and Bi₂Te₃."], "structure": {"cell": {"a": 5.357, "c": 29.175}, "sites": [["Ba", "2a", 0, 0, 0], ["Ba", "4e", 0, 0, 0.1987], ["Ba", "8g", 0, 0.5, 0.0937], ["Sn", "2b", 0, 0, 0.5], ["Bi", "4e", 0, 0, 0.3204], ["O", "4e", 0, 0, 0.0955]], "relaxed_in": "r²SCAN+rVV10", "starting_structure": "a calculated one from the Alexandria database"}, "values": {"r²SCAN_gap_without_the_coupling_eV": 0.08, "r²SCAN_gap_with_the_coupling_eV": 0.0}, "ground_state": {"method": "r²SCAN+rVV10", "program": "dft", "energy_above_hull_meV_per_atom": 6, "magnetic_order": "none"}, "notes_on_the_results": {"notes": ["With the coupling any gap is under 0.05 eV in this functional, so there are no band edges to tell of."]}, "run_times": {"this_property": ["r²SCAN single point, 3 runs (12 atoms): from 10 s (25 k-points) to 28 s (243 k-points) on 4 vCPUs, summing to 53 s.", "r²SCAN single point with band energies (12 atoms, 64 k-points, bands at 52 k-points): 10 s on 16 vCPUs (AMD EPYC).", "r²SCAN single point with band energies, 4 runs (12 atoms, 64 k-points): from 9 s (bands at 5 k-points) to 17 s (bands at 9 k-points) on 4 vCPUs (Intel Xeon), summing to 57 s.", "r²SCAN+SOC single point with band energies (12 atoms, 49 k-points, with a search for the band edges over many further k-points): 28 s on 16 vCPUs (AMD EPYC).", "Together these used 17 vCPU-minutes."]}}